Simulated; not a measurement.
{"formula": "La6Sn2BiTe3", "space_group": "C2/m", "property": "orbital make-up of the electronic states", "method": {"name": "r²SCAN+rVV10, with Löwdin's projections of the states", "program": "our DFT code", "known_error": "In our tests on 61 crystals, our DFT code and VASP agreed within 0.05 eV on a centre and 1 point on a share nine times in ten, but another choice of orbitals often changes a share by 10 to 60% of itself, and typically moves a centre by 0.1 eV, or by 0.3 for an early metal's d and 0.7 for a metal's p."}, "notes": ["Our DFT code projects the states on free atoms' orbitals, made orthogonal by Löwdin's method, and our own script averages over energy, so counts and shares are approximate.", "A shell's centre is the mean energy of the middle 80% of its filled states, over all its element's atoms, and its marks are the means around their 10% and 90% points. Its count includes its share of the bonds, so a formally empty shell has one too.", "Energies are from the Fermi level, and states are counted down to −12 eV, or −17 for La 5d, Sn 5s, Sn 5p, Bi 6s, Bi 6p, Te 5s and Te 5p. A shell may have gaps between its marks, so its centre is a mean and needn't be a level. Weight in a distant band can pull a mark far out, and the centre too.", "Densities of states are of both spins, and are converged to about 5%, except beside narrow peaks and in dips. Those at the Fermi level are averaged over about 0.1 eV, so beside a steep edge they take in its tail.", "The rest of the states lies in shells that aren't named, such as most elements' outer s, or in no orbital, as between the atoms. Most metals' empty p shells aren't projected on, so their neighbours' counts and shares take in part of that weight.", "The d shell of La is wide enough to take in part of the neighbours' states, so its weight in the filled states and at the Fermi level can be too high.", "The f shell of La is empty in the free atom, so its count is mixed in from other states, and its weight in the filled states and at the Fermi level depends much on the projection.", "These states are calculated without spin–orbit coupling, which would split Bi 6p, Sn 5p and Te 5p."], "values": {"filled_shells": {"La 5d": {"electrons_per_atom": 2.0, "centre_eV": -2.39, "lower_mark_eV": null, "upper_mark_eV": -0.7}, "La 4f": {"electrons_per_atom": 0.1, "centre_eV": -1.75, "lower_mark_eV": -4.4, "upper_mark_eV": -0.5}, "Sn 5s": {"electrons_per_atom": 1.4, "centre_eV": -6.73, "lower_mark_eV": -7.0, "upper_mark_eV": -6.0}, "Sn 5p": {"electrons_per_atom": 3.0, "centre_eV": -1.21, "lower_mark_eV": -2.1, "upper_mark_eV": -0.8}, "Bi 6s": {"electrons_per_atom": 1.6, "centre_eV": -10.69, "lower_mark_eV": -10.7, "upper_mark_eV": -10.6}, "Bi 6p": {"electrons_per_atom": 3.7, "centre_eV": -2.13, "lower_mark_eV": -3.0, "upper_mark_eV": -1.5}, "Te 5s": {"electrons_per_atom": 1.6, "centre_eV": -11.85, "lower_mark_eV": -12.0, "upper_mark_eV": -11.7}, "Te 5p": {"electrons_per_atom": 4.5, "centre_eV": -3.6, "lower_mark_eV": -4.2, "upper_mark_eV": -2.7}}, "states_at_the_fermi_level_per_eV_per_atom": 0.25, "mean_states_per_eV_per_atom_in_ranges_from_the_fermi_level": {"−1.5 to 0 eV": 0.63, "−0.3 to 0 eV": 0.2, "0 to 0.3 eV": 0.36, "0 to 1.5 eV": 0.88}, "shares_at_the_fermi_level_percent": {"La 5d": 71, "La 4f": 10, "Sn 5p": 8, "Te 5p": 4, "Bi 6p": 2, "the rest": 4}, "states_at_the_fermi_level_per_eV_per_atom_of_its_element": {"La 5d": 0.35, "La 4f": 0.05, "Sn 5s": 0.001, "Sn 5p": 0.12, "Bi 6s": 0.001, "Bi 6p": 0.062, "Te 5s": 0.002, "Te 5p": 0.043}}, "structure": {"cell": {"a": 20.15, "b": 4.635, "c": 9.244, "beta": 102.98}, "sites": [["La", "4i", 0.1668, 0, 0.0923], ["La", "4i", 0.1694, 0, 0.5772], ["La", "4i", 0.4962, 0, 0.7501], ["Sn", "4i", 0.3337, 0, 0.6675], ["Bi", "2a", 0, 0, 0], ["Te", "2c", 0, 0, 0.5], ["Te", "4i", 0.3349, 0, 0.1664]], "relaxed_in": "r²SCAN+rVV10", "starting_structure": "a calculated one from the Alexandria database"}, "ground_state": {"method": "r²SCAN+rVV10", "program": "our DFT code", "energy_above_hull_meV_per_atom": 7, "magnetic_order": "none"}, "notes_on_the_results": {"notes": ["Part of La 5d lies far down, among the s bands, which pull its lower mark down to −7.1 eV, so that isn't given as a value.", "Within 1.5 eV of the Fermi level the density of states, per eV and atom and averaged over about 0.1 eV, is highest (3.38) at the upper end of that range. Within 1.5 eV of the Fermi level it is lowest (0.12) at −0.45 eV."]}, "run_times": {"this_property": ["Our DFT code, r²SCAN+rVV10 single point with density of states (12 atoms, 256 k-points, 1,800-point k-mesh for the density of states): 2.7 min on 16 vCPUs (AMD EPYC)."]}}